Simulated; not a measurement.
{"material": "Nb(110) on O-ended PtCoO₂(01−11) (delafossite structure)", "family": "metal films on ceramics with which they would react", "design": {"metal": "Nb(110)", "substrate": "PtCoO2(01-11):O"}, "interface": "Nb(110) on O-ended PtCoO₂(01−11) (delafossite structure)", "metal_structure": "bcc", "model": "A clean film on a clean face, at 0 K. It is strained to a common cell with at least six of its atoms to a layer, and never to a smaller one or a multiple of that, even where the two lattices match, so it usually meets the face at many different sites. The work of adhesion is the work to part them, or twice the metal's surface energy if that is less. The contact angle follows from it by the Young–Dupré equation.", "method": "r²SCAN+rVV10 with PAW at 450 eV, in the DFT code. The learned potential PET-MAD searched for the face's reconstruction and the film's placing, and DFT relaxed the lowest that it found, with the ceramic's lower half held and the film's outer layers rigid. There is no dipole correction. Each material's crystal and surface energy, and an insulator's band edges, were calculated once beforehand, and aren't among this design's timed runs.", "check_against_measurements": {"summary": "This method failed its check. On 45 pairs that would react, changes in the work of adhesion were 1.3 J/m² from those of liquid drops, mostly read at second hand, where 0.45 was allowed and predicting none gives 0.94. Under half of the large changes had the right sign. The drops' works were divided by 0.78, for temperature. A real drop lies on the products of its reaction, while this film lies on the unreacted crystal. The angle was not scored, and the height and any barrier are unchecked.", "properties": {}}, "known_limit": "There is no Hubbard U, and no spin unless the metal is a magnet, so the oxide's metal ions at the cut face may be poorly described.", "warnings": ["This face's ending names its highest atoms, or an ionic crystal's highest cation, which needn't make up its whole outer plane."], "work_of_adhesion_J_per_m2": 4.29, "work_to_part_J_per_m2": 4.29, "work_to_part_before_sides_relax_J_per_m2": 5.24, "work_to_part_by_PET_MAD_J_per_m2": 3.9, "given_back_as_sides_relax_J_per_m2": {"film": 0.41, "ceramic": 0.55}, "contact_angle_degrees": 43, "metal_surface_energy_J_per_m2": 2.48, "ceramic_surface_energy_mean_of_both_faces_J_per_m2": 2.37, "first_layer_above_highest_ceramic_atom_angstrom": 1.25, "first_layer_to_nearest_ceramic_atom": {"Nb–Co": {"least_angstrom": 2.48, "mean_angstrom": 3.2, "film_atoms": 13, "film_atoms_near_the_least": 5, "near_means_within_angstrom": 0.35}, "Nb–O": {"least_angstrom": 1.98, "mean_angstrom": 2.46, "film_atoms": 13, "film_atoms_near_the_least": 8, "near_means_within_angstrom": 0.35}, "Nb–Pt": {"least_angstrom": 2.55, "mean_angstrom": 3.01, "film_atoms": 13, "film_atoms_near_the_least": 7, "near_means_within_angstrom": 0.35}}, "in_the_top_angstrom_of_a_cell_of_the_bare_face": "3 O, 1 Pt and 1 Co", "area_angstrom2": 100.8, "film_principal_strains": [0.0395, -0.0286], "angle_as_laid_between_film_shortest_in_plane_bond_and_face_shortest_repeat_degrees": 29.0, "k_mesh": [5, 2, 1], "crystals": ["PtCoO₂ is indexed in R-3m, with a = 2.811 Å, c = 17.763 Å, as DFT relaxed it. It started from the Materials Project's entry mp-19210, which PET-MAD relaxed first."], "structure_relaxed_by_PET_MAD": {"cell_angstrom": [[0.439, -5.606, 0.0], [17.765, 2.803, 0.0], [0.0, 0.0, 27.908]], "elements": ["Co", "Co", "O", "O", "Pt", "Pt", "O", "O", "Co", "Co", "O", "O", "Pt", "Pt", "O", "O", "Co", "Co", "O", "O", "Pt", "Pt", "O", "O", "Co", "Co", "O", "O", "Pt", "Pt", "O", "O", "Co", "Co", "O", "O", "Pt", "Pt", "O", "O", "Co", "Co", "O", "O", "Pt", "Pt", "O", "O", "Co", "Co", "O", "O", "Pt", "Pt", "O", "O", "Co", "Co", "O", "O", "Pt", "Pt", "O", "O", "Co", "Co", "O", "O", "Pt", "Pt", "O", "O", "Co", "Co", "O", "O", "Pt", "Pt", "O", "O", "Co", "Co", "O", "O", "Pt", "Pt", "O", "O", "Nb", "Nb", "Nb", "Nb", "Nb", "Nb", "Nb", "Nb", "Nb", "Nb", "Nb", "Nb", "Nb", "Nb", "Nb", "Nb", "Nb", "Nb", "Nb", "Nb", "Nb", "Nb", "Nb", "Nb", "Nb", "Nb", "Nb", "Nb", "Nb", "Nb", "Nb", "Nb", "Nb", "Nb", "Nb", "Nb", "Nb", "Nb", "Nb", "Nb", "Nb", "Nb", "Nb", "Nb", "Nb", "Nb", "Nb", "Nb", "Nb", "Nb", "Nb", "Nb"], "positions_angstrom": [[9.431, -3.489, 5.5], [9.211, -0.686, 5.5], [14.099, 1.105, 5.539], [14.318, -1.698, 5.539], [12.17, 0.954, 5.855], [12.39, -1.849, 5.855], [10.164, 0.798, 6.032], [10.384, -2.005, 6.032], [15.411, -3.022, 6.208], [15.191, -0.22, 6.208], [2.602, -4.026, 6.358], [2.383, -1.223, 6.358], [0.674, -4.178, 6.679], [0.455, -1.375, 6.679], [16.217, 1.271, 6.847], [16.437, -1.532, 6.847], [3.262, 0.256, 7.014], [3.482, -2.547, 7.014], [8.669, -3.55, 7.162], [8.45, -0.747, 7.162], [6.712, -3.704, 7.443], [6.492, -0.901, 7.443], [4.732, -3.859, 7.647], [4.512, -1.056, 7.647], [9.426, 0.739, 7.807], [9.646, -2.063, 7.807], [14.764, -3.073, 7.95], [14.544, -0.27, 7.95], [12.799, -3.226, 8.217], [12.579, -0.424, 8.217], [10.829, -3.38, 8.471], [10.61, -0.578, 8.471], [15.505, 1.216, 8.6], [15.725, -1.587, 8.6], [2.624, 0.206, 8.758], [2.844, -2.597, 8.758], [0.658, 0.052, 9.023], [0.878, -2.751, 9.023], [16.894, -2.905, 9.287], [16.674, -0.103, 9.287], [4.023, -3.915, 9.418], [3.803, -1.112, 9.418], [8.696, 0.682, 9.549], [8.916, -2.121, 9.549], [6.727, 0.527, 9.82], [6.947, -2.275, 9.82], [4.753, 0.374, 10.146], [4.977, -2.428, 10.138], [10.092, -3.439, 10.238], [9.875, -0.628, 10.235], [14.741, 1.169, 10.335], [14.965, -1.632, 10.334], [12.762, 1.021, 10.595], [12.988, -1.777, 10.592], [10.821, 0.854, 10.914], [11.042, -1.945, 10.889], [16.135, -2.954, 10.99], [15.921, -0.146, 10.987], [3.328, -3.972, 11.196], [3.104, -1.169, 11.193], [1.324, -4.146, 11.313], [1.099, -1.34, 11.321], [16.886, 1.328, 11.615], [17.114, -1.465, 11.58], [4.046, 0.312, 11.955], [4.277, -2.476, 11.942], [9.341, -3.502, 12.015], [9.136, -0.683, 12.02], [7.382, -3.693, 12.372], [7.196, -0.867, 12.387], [5.413, -3.811, 12.722], [5.245, -0.976, 12.734], [9.979, 0.791, 12.814], [10.206, -2.004, 12.742], [15.301, -2.985, 12.723], [15.121, -0.185, 12.729], [13.308, -3.083, 13.042], [13.168, -0.275, 13.052], [11.331, -3.297, 13.544], [11.172, -0.547, 13.667], [16.008, 1.297, 13.439], [16.262, -1.517, 13.387], [3.278, 0.242, 13.754], [3.488, -2.578, 13.658], [1.256, 0.014, 13.662], [1.513, -2.82, 13.639], [17.478, -2.832, 13.866], [17.202, -0.027, 14.096], [3.613, -6.86, 15.283], [2.0, -4.364, 15.882], [0.827, -7.682, 15.846], [6.243, -6.141, 14.794], [4.704, -3.743, 14.955], [8.81, -5.266, 14.961], [7.409, -2.753, 14.899], [11.571, -4.558, 15.223], [10.502, -7.661, 15.207], [14.301, -3.719, 15.429], [13.219, -6.965, 15.408], [16.921, -2.698, 15.776], [15.877, -5.952, 15.547], [3.126, -8.43, 17.82], [1.465, -6.103, 17.917], [-0.2, -3.775, 17.893], [5.771, -7.64, 17.478], [4.271, -5.248, 17.633], [8.33, -6.862, 17.489], [6.829, -4.428, 17.449], [10.957, -6.056, 17.617], [9.422, -3.675, 17.535], [13.633, -5.201, 17.701], [12.095, -2.837, 17.664], [16.356, -4.309, 17.859], [14.762, -1.932, 17.782], [3.526, -6.929, 20.078], [1.957, -4.557, 20.078], [0.827, -7.791, 20.078], [6.225, -6.066, 20.078], [4.656, -3.695, 20.078], [8.924, -5.204, 20.078], [7.355, -2.833, 20.078], [11.624, -4.342, 20.078], [10.494, -7.576, 20.078], [14.323, -3.479, 20.078], [13.193, -6.713, 20.078], [17.022, -2.617, 20.078], [15.892, -5.851, 20.078], [2.961, -8.546, 22.408], [1.392, -6.174, 22.408], [-0.178, -3.803, 22.408], [5.66, -7.684, 22.408], [4.091, -5.312, 22.408], [8.36, -6.821, 22.408], [6.79, -4.45, 22.408], [11.059, -5.959, 22.408], [9.49, -3.587, 22.408], [13.758, -5.096, 22.408], [12.189, -2.725, 22.408], [16.457, -4.234, 22.408], [14.888, -1.862, 22.408]]}, "structure_relaxed_by_DFT": {"cell_angstrom": [[0.439, -5.606, 0.0], [17.765, 2.803, 0.0], [0.0, 0.0, 27.908]], "elements": ["Co", "Co", "O", "O", "Pt", "Pt", "O", "O", "Co", "Co", "O", "O", "Pt", "Pt", "O", "O", "Co", "Co", "O", "O", "Pt", "Pt", "O", "O", "Co", "Co", "O", "O", "Pt", "Pt", "O", "O", "Co", "Co", "O", "O", "Pt", "Pt", "O", "O", "Co", "Co", "O", "O", "Pt", "Pt", "O", "O", "Co", "Co", "O", "O", "Pt", "Pt", "O", "O", "Co", "Co", "O", "O", "Pt", "Pt", "O", "O", "Co", "Co", "O", "O", "Pt", "Pt", "O", "O", "Co", "Co", "O", "O", "Pt", "Pt", "O", "O", "Co", "Co", "O", "O", "Pt", "Pt", "O", "O", "Nb", "Nb", "Nb", "Nb", "Nb", "Nb", "Nb", "Nb", "Nb", "Nb", "Nb", "Nb", "Nb", "Nb", "Nb", "Nb", "Nb", "Nb", "Nb", "Nb", "Nb", "Nb", "Nb", "Nb", "Nb", "Nb", "Nb", "Nb", "Nb", "Nb", "Nb", "Nb", "Nb", "Nb", "Nb", "Nb", "Nb", "Nb", "Nb", "Nb", "Nb", "Nb", "Nb", "Nb", "Nb", "Nb", "Nb", "Nb", "Nb", "Nb", "Nb", "Nb"], "positions_angstrom": [[9.431, -3.489, 5.5], [9.211, -0.686, 5.5], [14.099, 1.105, 5.539], [14.318, -1.698, 5.539], [12.17, 0.954, 5.855], [12.39, -1.849, 5.855], [10.164, 0.798, 6.032], [10.384, -2.005, 6.032], [15.411, -3.022, 6.208], [15.191, -0.22, 6.208], [2.602, -4.026, 6.358], [2.383, -1.223, 6.358], [0.674, -4.178, 6.679], [0.455, -1.375, 6.679], [16.217, 1.271, 6.847], [16.437, -1.532, 6.847], [3.262, 0.256, 7.014], [3.482, -2.547, 7.014], [8.669, -3.55, 7.162], [8.45, -0.747, 7.162], [6.712, -3.704, 7.443], [6.492, -0.901, 7.443], [4.732, -3.859, 7.647], [4.512, -1.056, 7.647], [9.426, 0.739, 7.807], [9.646, -2.063, 7.807], [14.764, -3.073, 7.95], [14.544, -0.27, 7.95], [12.799, -3.226, 8.217], [12.579, -0.424, 8.217], [10.829, -3.38, 8.471], [10.61, -0.578, 8.471], [15.505, 1.216, 8.6], [15.725, -1.587, 8.6], [2.624, 0.206, 8.758], [2.844, -2.597, 8.758], [0.658, 0.052, 9.023], [0.878, -2.751, 9.023], [16.894, -2.905, 9.287], [16.674, -0.103, 9.287], [4.023, -3.915, 9.418], [3.803, -1.112, 9.418], [8.696, 0.682, 9.549], [8.916, -2.121, 9.549], [6.727, 0.527, 9.82], [6.947, -2.275, 9.82], [4.758, 0.372, 10.138], [4.981, -2.43, 10.128], [10.089, -3.431, 10.244], [9.872, -0.621, 10.24], [14.73, 1.163, 10.326], [14.953, -1.638, 10.327], [12.748, 1.019, 10.586], [12.975, -1.777, 10.595], [10.81, 0.864, 10.906], [11.032, -1.939, 10.904], [16.119, -2.961, 10.985], [15.906, -0.152, 10.982], [3.318, -3.98, 11.188], [3.1, -1.177, 11.188], [1.308, -4.147, 11.316], [1.091, -1.338, 11.322], [16.872, 1.322, 11.606], [17.093, -1.471, 11.586], [4.042, 0.301, 11.949], [4.275, -2.488, 11.927], [9.33, -3.473, 11.998], [9.126, -0.638, 11.995], [7.365, -3.676, 12.315], [7.177, -0.843, 12.319], [5.404, -3.824, 12.692], [5.232, -1.0, 12.708], [9.965, 0.832, 12.822], [10.152, -1.961, 12.756], [15.289, -3.009, 12.696], [15.105, -0.198, 12.713], [13.286, -3.094, 13.029], [13.144, -0.285, 13.043], [11.302, -3.247, 13.56], [11.162, -0.516, 13.622], [16.0, 1.278, 13.414], [16.232, -1.54, 13.378], [3.25, 0.227, 13.702], [3.476, -2.589, 13.613], [1.231, 0.035, 13.641], [1.489, -2.807, 13.587], [17.458, -2.849, 13.828], [17.195, -0.037, 14.052], [3.666, -6.871, 15.228], [2.106, -4.341, 15.827], [0.885, -7.674, 15.805], [6.326, -6.207, 14.799], [4.725, -3.764, 14.902], [8.902, -5.4, 14.942], [7.48, -2.868, 14.886], [11.633, -4.601, 15.208], [10.561, -7.777, 15.225], [14.344, -3.681, 15.415], [13.238, -6.996, 15.398], [16.986, -2.682, 15.744], [15.906, -5.943, 15.526], [3.199, -8.461, 17.771], [1.539, -6.114, 17.86], [-0.12, -3.804, 17.852], [5.87, -7.732, 17.47], [4.354, -5.326, 17.588], [8.383, -6.894, 17.47], [6.879, -4.485, 17.453], [10.997, -6.077, 17.604], [9.438, -3.732, 17.528], [13.677, -5.228, 17.672], [12.129, -2.9, 17.643], [16.415, -4.347, 17.814], [14.803, -1.944, 17.738], [3.577, -6.981, 20.01], [2.008, -4.61, 20.01], [0.878, -7.844, 20.01], [6.276, -6.119, 20.01], [4.707, -3.747, 20.01], [8.975, -5.256, 20.01], [7.406, -2.885, 20.01], [11.675, -4.394, 20.01], [10.545, -7.628, 20.01], [14.374, -3.532, 20.01], [13.244, -6.766, 20.01], [17.073, -2.669, 20.01], [15.943, -5.903, 20.01], [3.012, -8.598, 22.34], [1.443, -6.226, 22.34], [-0.127, -3.855, 22.34], [5.711, -7.736, 22.34], [4.142, -5.364, 22.34], [8.41, -6.873, 22.34], [6.841, -4.502, 22.34], [11.11, -6.011, 22.34], [9.54, -3.639, 22.34], [13.809, -5.149, 22.34], [12.24, -2.777, 22.34], [16.508, -4.286, 22.34], [14.939, -1.915, 22.34]]}, "notes_on_the_results": {"warnings": ["By PET-MAD's energies of known phases, these two would react, by 0.89 eV an atom. This is their contact before any new phase has grown."]}, "run_times": ["search of a film's placings with PET-MAD (140 atoms): 93 s on 16 vCPUs (Intel Xeon).", "r²SCAN+rVV10 relaxation of a slab, 5 runs (52 to 140 atoms): 104 to 1,585 s each on 16 vCPUs (Intel Xeon)."]}